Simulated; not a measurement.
{"formula": "CsOs2O6", "space_group": "Fd-3m", "property": "sound speeds, the Debye temperature, and rough estimates of the thermal conductivity", "method": {"name": "Christoffel's equation for sound, starting from the crystal as relaxed in optB86b-vdW", "program": "VASP 6.6.1", "run_in": "optB86b-vdW", "by_quantity": ["Debye temperature, longitudinal speed of sound, transverse speed of sound: optB86b-vdW, from the elastic constants"], "in_general": "The elastic constants, from strained cells in the ground state's own method, give the speeds and the Debye temperature. Cahill's model gives the conductivity of a glass, and Slack's formula a rough one for the crystal, with no scattering calculated and the anharmonicity guessed from Poisson's ratio. In our test on 51 measured crystals, with r²SCAN's elastic constants, Slack's was typically off by a factor of 2.6, either way. The ground state's own program gives the stresses. Our own scripts fit the elastic constants to them, and apply the published formulas."}, "structure": {"origin_choice": 2, "cell": {"a": 10.185}, "sites": [["Cs", "8a", 0.125, 0.125, 0.125], ["Os", "16d", 0.5, 0.5, 0.5], ["O", "48f", 0.4355, 0.125, 0.125]], "relaxed_in": "optB86b-vdW", "starting_structure": "a calculated one from the Materials Project"}, "values": {"longitudinal_sound_speed_of_a_polycrystal_in_km/s": 5.78, "shear_sound_speed_of_a_polycrystal_in_km/s": 3.36, "Debye_mean_of_the_sound_speeds_in_km/s": 3.72, "highest_sound_speed_in_any_direction_in_km/s": 5.93, "lowest_sound_speed_in_any_direction_in_km/s": 3.09, "acoustic_impedance_of_a_polycrystal_in_MRayl": 44.3, "Debye_temperature_from_the_elastic_constants_in_K": 452, "least_lattice_thermal_conductivity_at_300_K_by_Cahill's_model_in_W/(m_K)": 1.01, "lattice_thermal_conductivity_at_300_K_by_Slack's_formula_in_W/(m_K)": null}, "notes_on_the_results": {"notes": ["Sound, from the elastic constants by VASP's optB86b-vdW: in a polycrystal 5.78 km/s lengthwise and 3.36 in shear, from a bulk modulus of 141 GPa, a shear modulus of 86.3 GPa and a density of 7.66 g/cm³. Its acoustic impedance is 44.3 MRayl.", "The three waves' speeds in km/s are 5.59, 3.54 and 3.54 along a. Over all directions they range from 3.09 to 5.93.", "Debye temperature: 452 K, from a mean speed of 3.72 km/s, which is over the single crystal's directions and weights the slowest waves most.", "Cahill's model gives 1.01 W/(m K) at 300 K for the conductivity that its lattice would have as a glass, which is roughly the least that it could have.", "In optB86b-vdW it is a metal, whose electrons carry and scatter heat, so Slack's estimate is left out."]}, "run_times": {"this_calculation": ["The learned potential PET-OMat, finite-difference Hessian to precondition DFT's relaxation, 2 runs (18 atoms): 9 to 12 s each on 4 vCPUs (AMD EPYC).", "VASP, optB86b-vdW relaxation in a fixed cell for the elastic constants, 2 runs (18 atoms, 8×8×8 k-mesh, 4 steps): 16 to 20 min each on 32 vCPUs (AMD EPYC).", "Together these used 19 vCPU-hours."]}}